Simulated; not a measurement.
{"capacitor": "A film of tetragonal (P4mm) BaTiO₃ (001), 17 cation planes thick, ending in TiO₂, at the polar bulk's lattice, on SrO-ended SrRuO₃(001) and under Ag(001)", "model": "It's a periodic stack at 0 K, which starts as one domain with abrupt, coherent interfaces, though the search may move their outermost anions. The two electrodes' slabs touch across the cell's boundary, which shorts the capacitor. The cell's area is 15.7 Å², each plane has 1 of the film's cations, and the electrodes are strained onto it. All but three planes at each face of the film move sideways as one, so in its middle the octahedra can't tilt, nor the film polarise in its plane. Each electrode is centred on the fourfold axis of a simple perovskite's cell, and the stack is held to whatever symmetry it has.", "method": "Plane-wave PAW DFT in VASP 6.6.1 at 520 eV, with 9 irreducible k-points, Gaussian smearing of 0.15 eV and no spin. For each face the learned potential PET-MAD proposed structures, from the registries that keep a simple perovskite's fourfold axis, at one orientation of the electrode. PET-MAD alone chose the two electrodes' registry on each other. The whole stack's atoms and its third cell vector were then relaxed in r²SCAN+rVV10, with PET-MAD proposing the steps. Every other method is a single point on that structure. A barrier is the distance from the Fermi level to the film's band edge, extrapolated to its outermost cations along the straight line of the electrostatic potential at its middle's atoms, whose slope is the field. In a polar (001) fluorite that line is fitted with a tail from each face, which falls to 31% a plane, so its field is the one that the middle would have without the faces' distortions. r²SCAN+rVV10's edges are those of a crystal that repeats the film's middle, on a Γ-centred mesh and without spin–orbit coupling. Each other method's edges are those, moved by its difference from r²SCAN+rVV10 in the bulk. r²SCAN+rVV10, PBEsol, LDA and RPBE, whose gaps are too small, are each self-consistent in the whole stack, as is TASK, whose gap is wider. The values with HSE06's edges keep r²SCAN+rVV10's potential and Fermi level in the stack. The polarisation is the Berry phase of the crystal that repeats the middle, and the displacement field adds the electrons' response to the film's field, by PBEsol's optical permittivity. A layer's offset is null where it lacks a fifth or more of the bulk's anions. A contact is a pair within 1.2 times the sum of its covalent radii, and isn't a bond where anions lie between two metals.", "known_errors": "These ideal interfaces miss our marks against measured ones, which are rough, oxidised and full of defects. Our 52 barriers with HSE06's edges are a mean of 0.6 eV (28%) off, counting three that we couldn't calculate as wholly wrong, and their changes between electrodes 0.47 eV (94%), with 71% of signs right. In GaN the Fermi level always came out too near the valence band, by up to 1.2 eV. In our own tests, HSE06 in the whole stack differed from its edges alone by a mean of 0.15 eV, and by up to 0.7 (25%). An electrode twice as thick moved two stacks' barriers by up to 0.07 eV (3%), and Quantum ESPRESSO matched VASP's PBEsol barriers to a mean of 0.01 eV (under 1%). The barriers' changes on switching also miss our mark. Eight are a mean of 0.7 eV (130%) from measured ones, which is worse than guessing no change. SrRuO₃'s screening length on BaTiO₃ is 2.1 and 3.4 times two measured ones. An electrode twice as thick moved two stacks' changes by 0.05 eV (14 and 10%). Faces of nearly the same energy can have very different barriers, and the search can miss a lower one. Between HfO₂, Hf₀.₅Zr₀.₅O₂ and ZrO₂ on one electrode, beyond the usual shift between those films, 30% of the barriers differed by over 0.25 eV (14% of their mean), and the worst by 2.5 eV, which can reverse the change on switching. So such a difference may come from the face that was found, and not from the film or electrode.", "numerical_checks": {"polarised_upwards": "The relaxation took 13 DFT points, and left a largest force of 0.014 eV/Å. A single point with spin ended with moments of up to 1.40 µB, on Ru, and an energy 0.929 eV a cell lower. A finer k-mesh moves PBEsol's barriers by up to 0.064 eV (3.5% of its gap), and the voltage across the film from -0.056 to -0.049 V (by 13%). Spin moves r²SCAN+rVV10's barriers by up to 0.107 eV (4.8% of its gap), and the voltage across the film from -0.166 to -0.048 V (by 71%).", "polarised_downwards": "The relaxation took 7 DFT points, and left a largest force of 0.037 eV/Å. A single point with spin ended with moments of up to 1.40 µB, on Ru, and an energy 0.929 eV a cell lower. A finer k-mesh moves PBEsol's barriers by up to 0.066 eV (3.6% of its gap), and the voltage across the film from -0.064 to -0.057 V (by 11%). Spin moves r²SCAN+rVV10's barriers by up to 0.101 eV (4.5% of its gap), and the voltage across the film from -0.176 to -0.058 V (by 67%)."}, "doubts": ["Some of these results are doubtful; see the notes after them."], "the_film's_bulk": {"lattice": "stress-free", "atoms_in_its_cell": 5, "that_cell's_r²SCAN+rVV10_edges_A": [3.965, 3.965, 4.061], "angles_deg": [90.0, 90.0, 90.0], "gaps_eV": {"r²SCAN+rVV10": 2.23, "PBEsol": 1.83, "LDA": 1.78, "RPBE": 1.91, "TASK": 2.62, "HSE06": 3.33}, "the_polar_phase's_r²SCAN+rVV10_polarisation_across_the_film_uC_per_cm2": 34.4, "its_PBEsol_optical_permittivity": 5.65}, "the_bottom_electrode": {"crystal": "cubic perovskite SrRuO₃", "face": "SrO-ended SrRuO₃(001)", "r²SCAN+rVV10_bulk_a_b_c_A": [3.919, 3.919, 3.919], "principal_strains_to_fit_the_film_percent": [1.2, 1.2], "atomic_planes": 7, "atoms_in_its_first_plane": {"Sr": 1, "O": 1}}, "the_top_electrode": {"crystal": "fcc Ag", "face": "Ag(001)", "r²SCAN+rVV10_bulk_a_b_c_A": [4.084, 4.084, 4.084], "principal_strains_to_fit_the_film_percent": [-2.9, -2.9], "atomic_planes": 5, "atoms_in_its_first_plane": {"Ag": 2}}, "polarised_upwards": {"outcome": "Its polarisation reversed.", "between_the_outermost_cation_planes_A": 32.46, "r²SCAN+rVV10_in_the_middle": {"upward_polarisation_of_its_structure_at_no_field_uC_per_cm2": -35.6, "upward_displacement_field_uC_per_cm2": -35.8, "strain_across_the_film_percent": 0.1}, "r²SCAN+rVV10_cation_planes_from_the_bottom": {"height_A": [0.0, 2.06, 4.03, 6.13, 8.1, 10.21, 12.17, 14.28, 16.24, 18.34, 20.31, 22.4, 24.36, 26.47, 28.42, 30.57, 32.46], "cations'_offset_above_their_layer's_anions_A": [-0.11, -0.14, -0.15, -0.13, -0.15, -0.13, -0.15, -0.13, -0.15, -0.13, -0.15, -0.13, -0.15, -0.13, -0.16, -0.09, -0.17], "that_offset_in_the_bulk_A": [0.14, 0.13, 0.14, 0.13, 0.14, 0.13, 0.14, 0.13, 0.14, 0.13, 0.14, 0.13, 0.14, 0.13, 0.14, 0.13, 0.14], "states_at_the_Fermi_level_per_eV_and_cation": [0.081, 0.0013, 0.0056, 3.9e-05, 0.001, 1.3e-05, 0.00094, 1.8e-05, 0.0017, 3.5e-05, 0.0034, 6.9e-05, 0.0066, 0.00012, 0.011, 0.0024, 0.067], "cations'_mean_Bader_charge_e": [2.27, 1.56, 2.29, 1.56, 2.29, 1.56, 2.28, 1.56, 2.29, 1.56, 2.29, 1.56, 2.29, 1.56, 2.28, 1.57, 2.21]}, "r²SCAN+rVV10_interfaces": {"bottom": {"outermost_cations_to_the_electrode's_first_plane_A": 1.88, "that_plane's_buckling_A": 0.14, "outermost_non-metals'_heights_beyond_those_cations_A": {"O": [-0.11, -0.11]}, "contacts_from_the_film_to_the_electrode": [{"pair": "Ti–O", "per_nm2": 6.4, "shortest_and_mean_A": [1.81, 1.81]}, {"pair": "O–Sr", "per_nm2": 25.4, "shortest_and_mean_A": [2.85, 2.85]}, {"pair": "Ti–Sr", "per_nm2": 25.4, "shortest_and_mean_A": [3.41, 3.41]}, {"pair": "Ba–Sr", "per_nm2": 6.4, "shortest_and_mean_A": [4.0, 4.0]}], "Bader_charge_of_the_electrode's_nearer_half_e_per_nm2": 0.45, "outermost_non-metals'_mean_Bader_charges_e": {"O": -1.32}, "search": "Of 2 structures relaxed on PET-MAD, no other was distinct and low enough to try in DFT."}, "top": {"outermost_cations_to_the_electrode's_first_plane_A": 2.51, "that_plane's_buckling_A": 0.0, "outermost_non-metals'_heights_beyond_those_cations_A": {"O": [0.17, 0.17]}, "contacts_from_the_film_to_the_electrode": [{"pair": "O–Ag", "per_nm2": 12.7, "shortest_and_mean_A": [2.34, 2.34]}, {"pair": "Ti–Ag", "per_nm2": 25.4, "shortest_and_mean_A": [3.2, 3.2]}], "Bader_charge_of_the_electrode's_nearer_half_e_per_nm2": 1.29, "outermost_non-metals'_mean_Bader_charges_e": {"O": -1.23}, "search": "Of 4 structures relaxed on PET-MAD, no other was distinct and low enough to try in DFT."}}, "r²SCAN+rVV10_structure": {"formula": "Ti9O36Ba8Ag10Sr4Ru3", "cell_A": [[3.965, 0.0, 0.0], [0.0, 3.965, 0.0], [0.0, 1.983, 59.613]]}}, "polarised_downwards": {"outcome": "It stays polar, with 104% of the bulk's polarisation across its middle.", "between_the_outermost_cation_planes_A": 32.49, "r²SCAN+rVV10_in_the_middle": {"upward_polarisation_of_its_structure_at_no_field_uC_per_cm2": -35.8, "upward_displacement_field_uC_per_cm2": -36.0, "strain_across_the_film_percent": 0.2}, "r²SCAN+rVV10_cation_planes_from_the_bottom": {"height_A": [0.0, 2.06, 4.04, 6.14, 8.11, 10.21, 12.18, 14.29, 16.25, 18.35, 20.32, 22.42, 24.38, 26.49, 28.44, 30.59, 32.49], "cations'_offset_above_their_layer's_anions_A": [-0.11, -0.14, -0.15, -0.13, -0.15, -0.14, -0.15, -0.14, -0.15, -0.13, -0.15, -0.13, -0.15, -0.13, -0.16, -0.09, -0.17], "that_offset_in_the_bulk_A": [-0.14, -0.13, -0.14, -0.13, -0.14, -0.13, -0.14, -0.13, -0.14, -0.13, -0.14, -0.13, -0.14, -0.13, -0.14, -0.13, -0.14], "states_at_the_Fermi_level_per_eV_and_cation": [0.079, 0.0013, 0.0055, 4e-05, 0.0012, 1.7e-05, 0.0014, 2.9e-05, 0.0028, 5.6e-05, 0.0054, 0.0001, 0.0092, 0.00014, 0.012, 0.0023, 0.065], "cations'_mean_Bader_charge_e": [2.28, 1.56, 2.29, 1.56, 2.28, 1.56, 2.29, 1.56, 2.28, 1.56, 2.28, 1.56, 2.29, 1.56, 2.28, 1.57, 2.22]}, "r²SCAN+rVV10_interfaces": {"bottom": {"outermost_cations_to_the_electrode's_first_plane_A": 1.88, "that_plane's_buckling_A": 0.14, "outermost_non-metals'_heights_beyond_those_cations_A": {"O": [-0.11, -0.11]}, "contacts_from_the_film_to_the_electrode": [{"pair": "Ti–O", "per_nm2": 6.4, "shortest_and_mean_A": [1.81, 1.81]}, {"pair": "O–Sr", "per_nm2": 25.4, "shortest_and_mean_A": [2.85, 2.85]}, {"pair": "Ti–Sr", "per_nm2": 25.4, "shortest_and_mean_A": [3.41, 3.41]}, {"pair": "Ba–Sr", "per_nm2": 6.4, "shortest_and_mean_A": [4.01, 4.01]}], "Bader_charge_of_the_electrode's_nearer_half_e_per_nm2": 0.44, "outermost_non-metals'_mean_Bader_charges_e": {"O": -1.32}, "search": "Of 2 structures relaxed on PET-MAD, no other was distinct and low enough to try in DFT."}, "top": {"outermost_cations_to_the_electrode's_first_plane_A": 2.51, "that_plane's_buckling_A": 0.0, "outermost_non-metals'_heights_beyond_those_cations_A": {"O": [0.17, 0.17]}, "contacts_from_the_film_to_the_electrode": [{"pair": "O–Ag", "per_nm2": 12.7, "shortest_and_mean_A": [2.34, 2.34]}, {"pair": "Ti–Ag", "per_nm2": 25.4, "shortest_and_mean_A": [3.2, 3.2]}], "Bader_charge_of_the_electrode's_nearer_half_e_per_nm2": 1.3, "outermost_non-metals'_mean_Bader_charges_e": {"O": -1.23}, "search": "Of 4 structures relaxed on PET-MAD, no other was distinct and low enough to try in DFT."}}, "r²SCAN+rVV10_structure": {"formula": "Ti9O36Ba8Sr4Ru3Ag10", "cell_A": [[3.965, 0.0, 0.0], [0.0, 3.965, 0.0], [0.0, 1.983, 59.637]]}}, "notes_on_the_results": {"doubts": ["With the film polarised upwards, it didn't keep its starting state throughout. Its polarisation reversed.", "With the film polarised upwards, spin moves r²SCAN+rVV10's barriers by up to 0.107 eV (4.8% of its gap), and the voltage across the film from -0.166 to -0.048 V (by 71%).", "With the film polarised upwards, in r²SCAN+rVV10 a band edge at a face is past the Fermi level, so carriers have spilled into the film. ", "With the film polarised downwards, spin moves r²SCAN+rVV10's barriers by up to 0.101 eV (4.5% of its gap), and the voltage across the film from -0.176 to -0.058 V (by 67%).", "With the film polarised downwards, in r²SCAN+rVV10 a band edge at a face is past the Fermi level, so carriers have spilled into the film. "]}, "run_times": ["r²SCAN+rVV10 relaxation of the film's bulk crystal in VASP (5 atoms): 494 s on 32 vCPUs (AMD EPYC).", "r²SCAN+rVV10, PBEsol, LDA, RPBE, TASK band edges of the film's bulk crystal in VASP (5 atoms): 51 s on 32 vCPUs (AMD EPYC).", "HSE06 band edges of the film's bulk crystal in VASP (5 atoms): 881 s on 32 vCPUs (AMD EPYC).", "r²SCAN+rVV10 Berry phases and PBEsol optical permittivity of the film's bulk crystal in VASP (5 atoms): 1,003 s on 32 vCPUs (AMD EPYC).", "r²SCAN+rVV10 relaxation of an electrode's bulk crystal in VASP, 2 runs (4 to 5 atoms): 285 to 482 s each on 16 vCPUs (AMD EPYC).", "search for an interface's structure with the learned potential PET-MAD, 4 runs (28 to 35 atoms): 21 to 37 s each on 8 vCPUs (AMD EPYC).", "search for the contact between two electrodes with the learned potential PET-MAD (27 atoms): 62 s on 32 vCPUs (Intel Xeon).", "first relaxation of a capacitor with the learned potential PET-MAD, 2 runs (70 atoms): 13 to 14 s each on 8 vCPUs (AMD EPYC).", "r²SCAN+rVV10 relaxation of a capacitor in VASP, with steps from PET-MAD, 3 runs (70 atoms): 1,761 to 3,297 s each on 32 vCPUs (AMD EPYC, Intel Xeon).", "r²SCAN+rVV10 single point of a capacitor in VASP, with Bader charges by critic2, 2 runs (70 atoms): 774 to 856 s each on 32 vCPUs (AMD EPYC).", "PBEsol, LDA, RPBE single points of a capacitor in VASP, 2 runs (70 atoms): 1,068 to 1,101 s each on 32 vCPUs (Intel Xeon).", "PBEsol single point of a capacitor in VASP, 2 runs (70 atoms): 634 to 691 s each on 32 vCPUs (AMD EPYC, Intel Xeon).", "r²SCAN+rVV10 single point of a capacitor with spin in VASP, 2 runs (70 atoms): 3,736 to 3,959 s each on 32 vCPUs (AMD EPYC, Intel Xeon).", "TASK single point of a capacitor in VASP, 2 runs (70 atoms): 686 to 726 s each on 32 vCPUs (AMD EPYC).", "r²SCAN+rVV10 band edges and Berry phase of a crystal that repeats the film's middle in VASP, 2 runs (5 atoms): 72 to 81 s each on 32 vCPUs (AMD EPYC, Intel Xeon)."]}